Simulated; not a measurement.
{"formula": "YbCd3O4", "space_group": "Cmmm", "property": "orbital make-up of the electronic states", "method": {"name": "r²SCAN, with Löwdin's projections of the states", "program": "our DFT code", "known_error": "In our tests on 61 crystals, our DFT code and VASP agreed within 0.05 eV on a centre and 1 point on a share nine times in ten, but another choice of orbitals often changes a share by 10 to 60% of itself, and typically moves a centre by 0.1 eV, or by 0.3 for an early metal's d and 0.7 for a metal's p."}, "notes": ["Our DFT code projects the states on free atoms' orbitals, made orthogonal by Löwdin's method, and our own script averages over energy, so counts and shares are approximate.", "A shell's centre is the mean energy of the middle 80% of its filled states, over all its element's atoms, and its marks are the means around their 10% and 90% points. Its count includes its share of the bonds, so a formally empty shell has one too.", "What a shell has below the lowest energy that is counted, as in the 2s bands of N, O and F, is left out, so its count can be short.", "In our tests against measurement (in arXiv:1505.05245 and arXiv:2007.11150), r²SCAN put the d states of Zn and Cd 1.6 to 3.2 eV too high.", "Energies are from the Fermi level, and states are counted down to −12 eV, or −17 for Cd 4d. A shell may have gaps between its marks, so its centre is a mean and needn't be a level. Weight in a distant band can pull a mark far out, and the centre too.", "Densities of states are of both spins, and are converged to about 5%, except beside narrow peaks and in dips. Those at the Fermi level are averaged over about 0.1 eV, so beside a steep edge they take in its tail.", "The rest of the states lies in shells that aren't named, such as most elements' outer s, or in no orbital, as between the atoms. Most metals' empty p shells aren't projected on, so their neighbours' counts and shares take in part of that weight.", "The d shell of Yb is wide enough to take in part of the neighbours' states, so its weight in the filled states and at the Fermi level can be too high.", "These states are calculated without spin–orbit coupling, which would split Yb 4f.", "The remaining notes are on the crystal's structure and ground state.", "r²SCAN binds trivalent Yb too weakly, by about 0.6 eV for each Yb atom beyond its usual error, and divalent YbCl₂ by 0.4, in our tests against measurement. It also puts Yb's filled 4f levels too high, which narrows the gap of a compound of divalent Yb or closes it.", "r²SCAN can give a metal moments that are too large, or that the real one lacks, and can choose the wrong order."], "caution": "The crystal's structure or ground state is in some doubt; see the notes after the results.", "values": {"filled_shells": {"Yb 5d": {"electrons_per_atom": 1.2, "centre_eV": -6.01, "lower_mark_eV": -8.7, "upper_mark_eV": -4.2}, "Yb 4f": {"electrons_per_atom": 13.5, "centre_eV": -0.89, "lower_mark_eV": -1.3, "upper_mark_eV": -0.5}, "Cd 4d": {"electrons_per_atom": 9.9, "centre_eV": -9.68, "lower_mark_eV": -10.1, "upper_mark_eV": -8.5}, "O 2p": {"electrons_per_atom": 5.2, "centre_eV": -5.01, "lower_mark_eV": -7.7, "upper_mark_eV": -3.6}}, "states_at_the_fermi_level_per_eV_per_atom": 0.6, "mean_states_per_eV_per_atom_in_ranges_from_the_fermi_level": {"−1.5 to 0 eV": 1.11, "−0.3 to 0 eV": 0.29, "0 to 0.3 eV": 0.24, "0 to 1.5 eV": 0.15}, "shares_at_the_fermi_level_percent": {"Yb 4f": 89, "O 2p": 5, "Yb 5d": 1, "the rest": 6}, "states_at_the_fermi_level_per_eV_per_atom_of_its_element": {"Yb 5d": 0.024, "Yb 4f": 4.22, "Cd 4d": 0.001, "O 2p": 0.054}}, "structure": {"cell": {"a": 6.705, "b": 9.497, "c": 3.388}, "sites": [["Yb", "2a", 0, 0, 0], ["Cd", "2b", 0.5, 0, 0], ["Cd", "4f", 0.25, 0.25, 0.5], ["O", "4h", 0.2407, 0, 0.5], ["O", "4i", 0, 0.2495, 0]], "relaxed_in": "r²SCAN", "starting_structure": "a calculated one from the Open Quantum Materials Database"}, "ground_state": {"method": "r²SCAN", "program": "our DFT code", "energy_above_hull_meV_per_atom": 83, "magnetic_order": "ferromagnetic", "kind_of_order_is_decided_in_this_method": false}, "notes_on_the_results": {"notes": ["Within 1.5 eV of the Fermi level the density of states, per eV and atom and averaged over about 0.1 eV, is highest (3.74) at −1.00 eV. It stays above half of that from −1.13 to −0.83 eV. Within 1.5 eV of the Fermi level it is lowest (0.082) at −0.25 eV.", "The remaining notes are on the crystal's structure and ground state.", "The magnetic order is undecided, since the lowest states are too close to rank with confidence.", "With an open 4f shell on Yb, the crystal may really have a gap: in our tests r²SCAN left none in NaYbS₂, to which HSE06 gave 2.2 eV."]}, "run_times": {"this_property": ["Our DFT code, r²SCAN single point with density of states (8 atoms, 539 k-points, 2,736-point k-mesh for the density of states, spin-polarised): 36 s on 16 vCPUs (AMD EPYC)."]}}